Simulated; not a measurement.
{"formula": "PdSe2Cl6", "space_group": "C2/c", "property": "orbital make-up of the electronic states", "method": {"name": "r²SCAN+rVV10, with Löwdin's projections of the states", "program": "our DFT code", "known_error": "In our tests on 61 crystals, our DFT code and VASP agreed within 0.05 eV on a centre and 1 point on a share nine times in ten, but another choice of orbitals often changes a share by 10 to 60% of itself, and typically moves a centre by 0.1 eV, or by 0.3 for an early metal's d and 0.7 for a metal's p."}, "notes": ["Our DFT code projects the states on free atoms' orbitals, made orthogonal by Löwdin's method, and our own script averages over energy, so counts and shares are approximate.", "A shell's centre is the mean energy of the middle 80% of its filled states, over all its element's atoms, and its marks are the means around their 10% and 90% points. Its count includes its share of the bonds, so a formally empty shell has one too.", "Energies are from the valence-band top, and states are counted down to −12 eV, or −17 for Se 4p and Cl 3p. A shell may have gaps between its marks, so its centre is a mean and needn't be a level. Weight in a distant band can pull a mark far out, and the centre too.", "The shares of the highest filled and the lowest empty state are means over any states that are degenerate with them. Those within 0.3 eV can differ, since a flatter band nearby can outweigh that state.", "The rest of the states lies in shells that aren't named, such as most elements' outer s, or in no orbital, as between the atoms. Most metals' empty p shells aren't projected on, so their neighbours' counts and shares take in part of that weight.", "These states are calculated without spin–orbit coupling, which would split Se 4p."], "caution": "The crystal's structure or ground state is in some doubt; see the notes after the results.", "structure": {"cell": {"a": 16.461, "b": 8.273, "c": 7.043, "beta": 99.9}, "sites": [["Pd", "4e", 0, 0.1726, 0.25], ["Se", "8f", 0.1063, 0.1763, 0.0535], ["Cl", "8f", 0.0812, 0.1717, 0.5533], ["Cl", "8f", 0.1075, 0.4397, 0.0195], ["Cl", "8f", 0.2234, 0.1458, 0.2434]], "relaxed_in": "r²SCAN+rVV10", "starting_structure": "a measured one from the Crystallography Open Database"}, "values": {"filled_shells": {"Pd 4d": {"electrons_per_atom": 8.9, "centre_eV": -1.78, "lower_mark_eV": -4.5, "upper_mark_eV": -0.2}, "Se 4p": {"electrons_per_atom": 3.4, "centre_eV": null, "lower_mark_eV": null, "upper_mark_eV": -0.5}, "Cl 3p": {"electrons_per_atom": 5.2, "centre_eV": -2.57, "lower_mark_eV": -5.3, "upper_mark_eV": -0.8}}, "shares_within_0.3_eV_of_the_valence_band_top_percent": {"Pd 4d": 41, "Cl 3p": 40, "Se 4p": 14, "the rest": 5}, "shares_within_0.3_eV_of_the_conduction_band_bottom_percent": {"Pd 4d": 34, "Se 4p": 30, "Cl 3p": 29, "the rest": 8}, "shares_of_the_highest_filled_state_percent": {"Cl 3p": 39, "Pd 4d": 35, "Se 4p": 21, "the rest": 5}, "shares_of_the_lowest_empty_state_percent": {"Pd 4d": 36, "Se 4p": 29, "Cl 3p": 27, "the rest": 8}}, "ground_state": {"method": "r²SCAN+rVV10", "program": "our DFT code", "energy_above_hull_meV_per_atom": 11, "magnetic_order": "none"}, "notes_on_the_results": {"notes": ["Part of Se 4p lies far down, among the s bands, which pull its lower mark down to −8.9 eV, and can pull its centre too, which comes out at −4.35 eV, so neither is given as a value.", "The remaining notes are on the crystal's structure and ground state.", "In our tests on crystals of molecules, so narrow a gap in r²SCAN+rVV10 was typically 25 to 40% narrower than HSE06's."]}, "run_times": {"this_property": ["Our DFT code, r²SCAN+rVV10 single point with density of states (18 atoms, 4×4×4 k-mesh, 8×8×8 k-mesh for the density of states): 42 s on 16 vCPUs (AMD EPYC)."]}}